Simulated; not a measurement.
{"material": "Pd(111) on Al-ended V₂AlC(0001) (211 MAX structure)", "family": "metal films on ceramics with which they would react", "design": {"metal": "Pd(111)", "substrate": "V2AlC(0001):Al"}, "interface": "Pd(111) on Al-ended V₂AlC(0001) (211 MAX structure)", "metal_structure": "fcc", "model": "A clean film on a clean face, at 0 K. It is strained to a common cell with at least six of its atoms to a layer, and never to a smaller one or a multiple of that, even where the two lattices match, so it usually meets the face at many different sites. The work of adhesion is the work to part them, or twice the metal's surface energy if that is less. The contact angle follows from it by the Young–Dupré equation.", "method": "r²SCAN+rVV10 with PAW at 450 eV, in the DFT code. The learned potential PET-MAD searched for the face's reconstruction and the film's placing, and DFT relaxed the lowest that it found, with the ceramic's lower half held and the film's outer layers rigid. There is no dipole correction. Each material's crystal and surface energy, and an insulator's band edges, were calculated once beforehand, and aren't among this design's timed runs.", "check_against_measurements": {"summary": "This method failed its check. On 45 pairs that would react, changes in the work of adhesion were 1.3 J/m² from those of liquid drops, mostly read at second hand, where 0.45 was allowed and predicting none gives 0.94. Under half of the large changes had the right sign. The drops' works were divided by 0.78, for temperature. A real drop lies on the products of its reaction, while this film lies on the unreacted crystal. The angle was not scored, and the height and any barrier are unchecked.", "properties": {}}, "known_limit": "The work to part is the strained film's, while the metal's surface energy is the unstrained one. The contact angle, the cap on the work of adhesion and any interface energy therefore mix the two, and may be biased where the strain changes the film's area by over 5%, as it does in this cell. The size of that bias wasn't calculated.", "warnings": ["This face's ending names its highest atoms, or an ionic crystal's highest cation, which needn't make up its whole outer plane."], "work_of_adhesion_J_per_m2": 3.78, "work_to_part_J_per_m2": 4.96, "work_to_part_before_sides_relax_J_per_m2": 5.11, "work_to_part_by_PET_MAD_J_per_m2": 4.26, "given_back_as_sides_relax_J_per_m2": {"film": 0.1, "ceramic": 0.05}, "contact_angle_degrees": 0, "metal_surface_energy_J_per_m2": 1.89, "ceramic_surface_energy_mean_of_both_faces_J_per_m2": 2.72, "first_layer_above_highest_ceramic_atom_angstrom": 2.01, "first_layer_to_nearest_ceramic_atom": {"Pd–Al": {"least_angstrom": 2.32, "mean_angstrom": 2.39, "film_atoms": 7, "film_atoms_near_the_least": 7, "near_means_within_angstrom": 0.35}, "Pd–V": {"least_angstrom": 4.15, "mean_angstrom": 4.33, "film_atoms": 7, "film_atoms_near_the_least": 7, "near_means_within_angstrom": 0.35}, "Pd–C": {"least_angstrom": 5.26, "mean_angstrom": 5.41, "film_atoms": 7, "film_atoms_near_the_least": 7, "near_means_within_angstrom": 0.35}}, "in_the_top_angstrom_of_a_cell_of_the_bare_face": "1 Al", "area_angstrom2": 50.3, "film_principal_strains": [0.0466, 0.0466], "angle_as_laid_between_film_shortest_in_plane_bond_and_face_shortest_repeat_degrees": 21.8, "k_mesh": [4, 4, 1], "crystals": ["V₂AlC is indexed in P63/mmc, with a = 2.880 Å, c = 13.098 Å, as DFT relaxed it. It started from the Materials Project's entry mp-1025497, which PET-MAD relaxed first."], "structure_relaxed_by_PET_MAD": {"cell_angstrom": [[-7.2, 2.494, 0.0], [-5.76, -4.988, 0.0], [0.0, 0.0, 30.657]], "elements": ["Al", "Al", "Al", "Al", "Al", "Al", "Al", "V", "V", "V", "V", "V", "V", "V", "C", "C", "C", "C", "C", "C", "C", "V", "V", "V", "V", "V", "V", "V", "Al", "Al", "Al", "Al", "Al", "Al", "Al", "V", "V", "V", "V", "V", "V", "V", "C", "C", "C", "C", "C", "C", "C", "V", "V", "V", "V", "V", "V", "V", "Pd", "Pd", "Pd", "Pd", "Pd", "Pd", "Pd", "Pd", "Pd", "Pd", "Pd", "Pd", "Pd", "Pd", "Pd", "Pd", "Pd", "Pd", "Pd", "Pd", "Pd", "Pd", "Pd", "Pd", "Pd", "Pd", "Pd", "Pd"], "positions_angstrom": [[-4.167, 0.81, 16.414], [-8.628, -1.646, 16.503], [-7.171, -4.225, 16.515], [-5.862, -1.543, 16.428], [-11.56, -1.667, 16.5], [-2.977, -1.802, 16.457], [-7.153, 0.928, 16.493], [-8.62, -3.321, 14.283], [-7.212, -0.816, 14.281], [-5.764, -3.32, 14.294], [-4.322, -0.837, 14.288], [-10.083, -0.847, 14.284], [-1.447, -0.838, 14.295], [-5.747, 1.661, 14.289], [-10.076, -2.5, 13.158], [-8.649, 0.0, 13.158], [-7.197, -2.488, 13.158], [-5.761, 0.0, 13.16], [-4.322, -2.498, 13.163], [-2.881, -0.001, 13.163], [-0.001, -0.002, 13.175], [-4.319, 0.828, 12.031], [-8.641, -1.665, 12.026], [-7.196, -4.162, 12.033], [-5.761, -1.666, 12.031], [-11.525, -1.668, 12.033], [-2.882, -1.666, 12.031], [-7.203, 0.834, 12.032], [-8.64, -3.325, 9.853], [-7.2, -0.831, 9.853], [-5.76, -3.325, 9.853], [-4.32, -0.831, 9.853], [-10.08, -0.831, 9.853], [-1.44, -0.831, 9.853], [-5.76, 1.663, 9.853], [-4.322, 0.833, 7.694], [-8.642, -1.661, 7.694], [-7.202, -4.155, 7.694], [-5.762, -1.661, 7.694], [-11.522, -1.661, 7.694], [-2.882, -1.661, 7.694], [-7.202, 0.833, 7.694], [-10.082, -2.492, 6.545], [-8.642, 0.002, 6.545], [-7.202, -2.492, 6.545], [-5.762, 0.002, 6.545], [-4.322, -2.492, 6.545], [-2.882, 0.002, 6.545], [-5.762, -4.986, 6.545], [-8.642, -3.323, 5.5], [-7.202, -0.829, 5.5], [-5.762, -3.323, 5.5], [-4.322, -0.829, 5.5], [-10.082, -0.829, 5.5], [-1.442, -0.829, 5.5], [-5.762, 1.665, 5.5], [-17.92, -1.679, 18.596], [-12.897, -2.413, 18.458], [-15.229, -0.601, 18.473], [-10.16, -1.232, 18.44], [-18.123, -4.59, 18.574], [-13.235, -5.371, 18.458], [-15.536, -3.337, 18.546], [-17.195, -3.216, 20.771], [-12.316, -3.947, 20.758], [-14.512, -2.118, 20.755], [-16.802, -0.352, 20.741], [-11.828, -1.125, 20.75], [-19.864, -4.314, 20.741], [-14.927, -4.993, 20.725], [-16.585, -4.766, 22.91], [-18.848, -2.985, 22.91], [-13.911, -3.697, 22.91], [-16.173, -1.916, 22.91], [-11.236, -2.628, 22.91], [-13.499, -0.847, 22.91], [-8.562, -1.559, 22.91], [-17.819, -1.678, 25.156], [-12.882, -2.391, 25.156], [-15.145, -0.609, 25.156], [-10.208, -1.322, 25.156], [-18.231, -4.529, 25.156], [-13.294, -5.241, 25.156], [-15.556, -3.46, 25.156]]}, "structure_relaxed_by_DFT": {"cell_angstrom": [[-7.2, 2.494, 0.0], [-5.76, -4.988, 0.0], [0.0, 0.0, 30.657]], "elements": ["Al", "Al", "Al", "Al", "Al", "Al", "Al", "V", "V", "V", "V", "V", "V", "V", "C", "C", "C", "C", "C", "C", "C", "V", "V", "V", "V", "V", "V", "V", "Al", "Al", "Al", "Al", "Al", "Al", "Al", "V", "V", "V", "V", "V", "V", "V", "C", "C", "C", "C", "C", "C", "C", "V", "V", "V", "V", "V", "V", "V", "Pd", "Pd", "Pd", "Pd", "Pd", "Pd", "Pd", "Pd", "Pd", "Pd", "Pd", "Pd", "Pd", "Pd", "Pd", "Pd", "Pd", "Pd", "Pd", "Pd", "Pd", "Pd", "Pd", "Pd", "Pd", "Pd", "Pd", "Pd"], "positions_angstrom": [[-4.158, 0.797, 16.357], [-8.632, -1.647, 16.427], [-7.161, -4.222, 16.43], [-5.865, -1.551, 16.365], [-11.565, -1.682, 16.422], [-2.997, -1.803, 16.391], [-7.163, 0.926, 16.415], [-8.626, -3.32, 14.244], [-7.215, -0.819, 14.242], [-5.76, -3.321, 14.251], [-4.324, -0.837, 14.238], [-10.083, -0.847, 14.245], [-1.453, -0.84, 14.252], [-5.751, 1.656, 14.246], [-10.077, -2.502, 13.126], [-8.65, 0.0, 13.125], [-7.196, -2.489, 13.128], [-5.763, -0.001, 13.125], [-4.321, -2.499, 13.127], [-2.882, 0.0, 13.129], [-0.003, -0.003, 13.144], [-4.321, 0.829, 11.998], [-8.642, -1.664, 11.999], [-7.199, -4.158, 12.002], [-5.762, -1.664, 11.998], [-11.523, -1.668, 12.0], [-2.884, -1.664, 11.999], [-7.206, 0.833, 12.0], [-8.64, -3.325, 9.853], [-7.2, -0.831, 9.853], [-5.76, -3.325, 9.853], [-4.32, -0.831, 9.853], [-10.08, -0.831, 9.853], [-1.44, -0.831, 9.853], [-5.76, 1.663, 9.853], [-4.322, 0.833, 7.694], [-8.642, -1.661, 7.694], [-7.202, -4.155, 7.694], [-5.762, -1.661, 7.694], [-11.522, -1.661, 7.694], [-2.882, -1.661, 7.694], [-7.202, 0.833, 7.694], [-10.082, -2.492, 6.545], [-8.642, 0.002, 6.545], [-7.202, -2.492, 6.545], [-5.762, 0.002, 6.545], [-4.322, -2.492, 6.545], [-2.882, 0.002, 6.545], [-5.762, -4.986, 6.545], [-8.642, -3.323, 5.5], [-7.202, -0.829, 5.5], [-5.762, -3.323, 5.5], [-4.322, -0.829, 5.5], [-10.082, -0.829, 5.5], [-1.442, -0.829, 5.5], [-5.762, 1.665, 5.5], [-17.922, -1.678, 18.534], [-12.896, -2.409, 18.405], [-15.193, -0.593, 18.401], [-10.168, -1.266, 18.375], [-18.114, -4.592, 18.51], [-13.254, -5.344, 18.395], [-15.532, -3.333, 18.476], [-17.191, -3.213, 20.694], [-12.325, -3.949, 20.688], [-14.513, -2.109, 20.684], [-16.79, -0.352, 20.662], [-11.822, -1.132, 20.68], [-19.86, -4.303, 20.664], [-14.936, -4.994, 20.647], [-16.584, -4.764, 22.823], [-18.846, -2.983, 22.823], [-13.909, -3.695, 22.823], [-16.172, -1.914, 22.823], [-11.235, -2.626, 22.823], [-13.498, -0.845, 22.823], [-8.561, -1.558, 22.823], [-17.818, -1.676, 25.07], [-12.881, -2.389, 25.07], [-15.144, -0.608, 25.07], [-10.206, -1.32, 25.07], [-18.229, -4.527, 25.07], [-13.292, -5.239, 25.07], [-15.555, -3.458, 25.07]]}, "work_of_adhesion_is_capped": "The calculated work to part is larger than the metal's own work of cohesion, so the work of adhesion is the latter. The work to part is the interface's, and a margin of under about 0.1 J/m² doesn't settle which would break first.", "notes_on_the_results": {"warnings": ["By PET-MAD's energies of known phases, these two would react, by 0.31 eV an atom. This is their contact before any new phase has grown."]}, "run_times": ["search of a film's placings with PET-MAD (84 atoms): 44 s on 16 vCPUs (AMD EPYC).", "r²SCAN+rVV10 relaxation of a slab, 5 runs (28 to 84 atoms): 44 to 173 s each on 16 vCPUs (Intel Xeon)."]}